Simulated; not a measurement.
{"material": "NbRh₃ on InAlP₂(001)", "family": "metallic compounds on III–V and II–VI semiconductors", "design": {"semiconductor": "InAlP2", "face": "(001)", "contact": "NbRh3"}, "name": "NbRh₃ on InAlP₂(001)", "semiconductor": "InAlP2", "semiconductor_face": "(001)", "contact": "NbRh3", "contact_structure": "relaxed from COD 1539040", "contact_space_group": "Pm-3m", "spin": "none, so any magnetic order is left out", "terminating_element": null, "segregated_element": null, "method": "Periodic cells of alternating semiconductor and contact, each with two interfaces and its own orientation of the contact, which takes the strain. The learned potential PET-MAD chose each cell's endings and arrangement. Our DFT code then relaxed all but the semiconductor's middle in r²SCAN (PAW, 480 eV). A barrier joins r²SCAN's Fermi level to the bulk's HSE06 band edges through the electrostatic potential in that middle, with spin–orbit coupling in the valence edge. It and the interface energy are means of the cell's two interfaces. The interface energy is against the bulk semiconductor and the strained contact, whose strain energy is the learned potential's, at the chemical potentials given, which are in the middle of any range that is left free, and against the pure element for any added atoms. That with no reservoir has each cell at the potentials that favour it least, of those that the two crystals allow with the difference between the two mixed elements held as given. A relaxation has settled once its forces are under 0.12 eV/Å and the next step promises under 0.03 eV, or once they are under 0.35 eV/Å and two steps have gained under 0.03 eV.", "check_against_measurements": {"summary": "This method failed its comparison with measurements on such contacts. Against 47 published barriers of cleanly laid contacts on III–V crystals, nearly all pure metals and two on an antimony-covered face, it was 0.30 eV off (root mean square), and 0.19 eV too low on average. The difference between two contacts on one crystal was 0.22 eV off, which is worse than the 0.17 eV of predicting none, though the difference between two semiconductors under one metal did beat that. These compounds, the ordered alloys and interface energies are unchecked. So these values are this method's, and aren't known to be a real contact's.", "properties": {}}, "notes": ["every interface is clean and at 0 K; the search lets the outer 3 to 4 Å of each crystal mix, which for a reactive metal can take up most or all of the contact, as that may be only 11 Å thick", "the search is short and can miss the lowest arrangement, and the barriers have no image lowering or band bending", "the k-mesh is shifted to leave out the zone's centre, so states at a band's very edge aren't sampled; a negative barrier means that the Fermi level lies in the band, and its size is rough", "VASP supplied the band edges' small steps from the k-mesh to the true extrema, and the spin–orbit shift", "the two mixed elements' chemical potentials differ as the energies of formation of InP and AlP do, or as nearly as the contact allows", "InAlP₂ is an ordered crystal, which stands for the alloy with equal parts"], "caution": "Some of these results are doubtful; see the notes after them.", "electron_barrier_eV": 0.84, "hole_barrier_eV": 1.39, "hse06_band_gap_eV": 2.23, "interface_energy_J_per_m2": -0.32, "interface_energy_with_no_reservoir_J_per_m2": 0.24, "values_are": "means over the cells", "cells_without_a_result": 0, "barrier_standard_error_eV": 0.18, "barrier_standard_error_is": "from the difference between a cell's two interfaces", "chemical_potentials_against_the_elements_eV": {"In": -0.36, "Al": -1.1, "P": -0.36, "Nb": -1.15, "Rh": -0.38}, "cells": [{"contact_face": "(100)", "contact_strains_percent": [3.8, 3.8], "area_angstrom2": 64.4, "formula": "Al16In16Nb12P36Rh44", "electron_barrier_eV": 0.84, "hole_barrier_eV": 1.39, "interface_energy_J_per_m2": -0.32, "rough_electron_barriers_at_the_semiconductors_upper_and_lower_faces_from_the_field_in_its_middle_eV": [1.02, 0.66], "k_mesh": [4, 4, 1], "largest_force_eV_per_angstrom": 0.044, "relaxation_settled": true, "thickest_mixed_layer_angstrom": 0.0, "contact_atoms": 56, "contact_atoms_over_3.6_angstrom_from_the_semiconductors": 32, "structure_from_the_learned_potential": {"lattice_angstrom": [[8.024, 0.0, 0.0], [0.0, 8.024, 0.0], [0.005, -0.021, 36.627]], "species": ["Rh", "Rh", "Rh", "Rh", "Nb", "Nb", "Nb", "Nb", "Rh", "Rh", "Rh", "Rh", "Rh", "Rh", "Rh", "Rh", "P", "P", "P", "P", "In", "In", "In", "In", "P", "P", "P", "P", "Al", "Al", "Al", "Al", "P", "P", "P", "P", "In", "In", "In", "In", "P", "P", "P", "P", "Al", "Al", "Al", "Al", "P", "P", "P", "P", "In", "In", "In", "In", "P", "P", "P", "P", "Al", "Al", "Al", "Al", "P", "P", "P", "P", "In", "In", "In", "In", "P", "P", "P", "P", "Al", "Al", "Al", "Al", "P", "P", "P", "P", "Rh", "Rh", "Rh", "Rh", "Rh", "Rh", "Rh", "Rh", "Nb", "Nb", "Nb", "Nb", "Rh", "Rh", "Rh", "Rh", "Rh", "Rh", "Rh", "Rh", "Rh", "Rh", "Rh", "Rh", "Nb", "Nb", "Nb", "Nb", "Rh", "Rh", "Rh", "Rh", "Rh", "Rh", "Rh", "Rh", "Rh", "Rh", "Rh", "Rh"], "cartesian_positions_angstrom": [[2.001, 8.025, -14.609], [6.013, 8.023, -14.609], [2.001, 4.011, -14.609], [6.013, 4.013, -14.609], [8.015, 2.012, -14.563], [8.011, 6.026, -14.563], [4.003, 6.024, -14.562], [3.999, 2.014, -14.562], [4.002, 8.026, -12.697], [8.014, 4.015, -12.697], [8.014, 8.027, -12.696], [4.002, 4.015, -12.696], [6.008, 2.009, -12.666], [1.996, 6.02, -12.666], [1.996, 2.009, -12.664], [6.008, 6.02, -12.664], [1.996, 8.026, -11.535], [6.007, 8.028, -11.535], [6.008, 4.014, -11.535], [1.995, 4.016, -11.535], [6.025, 6.024, -9.83], [2.014, 6.024, -9.83], [2.013, 2.013, -9.83], [6.025, 2.013, -9.83], [0.007, 2.013, -8.294], [4.018, 2.013, -8.294], [4.019, 6.025, -8.294], [0.007, 6.025, -8.294], [0.004, 4.019, -6.994], [4.015, 4.019, -6.994], [8.028, 0.007, -6.994], [4.016, 8.031, -6.994], [6.022, 0.0, -5.708], [6.022, 4.012, -5.708], [2.01, 0.0, -5.708], [2.01, 4.012, -5.708], [6.018, 6.018, -4.14], [6.018, 2.006, -4.14], [2.006, 6.018, -4.14], [2.006, 2.006, -4.14], [0.0, 6.018, -2.588], [0.0, 2.006, -2.588], [4.012, 6.018, -2.588], [4.012, 2.006, -2.588], [0.0, 0.0, -1.294], [8.024, 4.012, -1.294], [4.012, 8.024, -1.294], [4.012, 4.012, -1.294], [6.018, 0.0, 0.0], [6.018, 4.012, 0.0], [2.006, 0.0, 0.0], [2.006, 4.012, 0.0], [6.018, 6.018, 1.552], [6.018, 2.006, 1.552], [2.006, 6.018, 1.552], [2.006, 2.006, 1.552], [0.0, 6.018, 3.104], [0.0, 2.006, 3.104], [4.012, 6.018, 3.104], [4.012, 2.006, 3.104], [0.0, 0.0, 4.398], [8.024, 4.012, 4.398], [4.012, 8.024, 4.398], [4.012, 4.012, 4.398], [6.018, -0.006, 5.7], [6.018, 4.005, 5.7], [2.006, -0.006, 5.7], [2.006, 4.006, 5.7], [6.014, 2.0, 7.245], [2.002, 2.0, 7.245], [6.014, 6.012, 7.245], [2.002, 6.012, 7.245], [4.008, 1.99, 8.796], [4.008, 6.002, 8.796], [8.02, 6.002, 8.796], [8.02, 1.99, 8.796], [0.002, 8.007, 10.085], [0.002, 3.996, 10.085], [4.014, 3.996, 10.085], [4.014, 8.007, 10.085], [2.004, 3.993, 11.494], [2.005, 8.001, 11.494], [6.016, 8.004, 11.494], [6.017, 3.989, 11.494], [4.01, 3.99, 12.652], [8.021, 8.002, 12.652], [4.01, 8.002, 12.653], [8.021, 3.991, 12.653], [2.004, 1.985, 12.685], [6.016, 5.997, 12.685], [2.004, 5.997, 12.689], [6.016, 1.985, 12.689], [8.013, 5.998, 14.566], [4.0, 1.987, 14.566], [8.02, 1.984, 14.566], [4.009, 5.996, 14.566], [2.004, 8.005, 14.607], [2.005, 3.99, 14.607], [6.015, 3.993, 14.607], [6.017, 8.002, 14.607], [8.022, 8.003, 16.451], [8.022, 3.991, 16.45], [4.01, 8.003, 16.45], [4.01, 3.991, 16.451], [2.002, 5.997, 16.456], [2.002, 1.986, 16.46], [6.014, 5.997, 16.46], [6.014, 1.986, 16.456], [8.02, 5.998, 18.314], [8.016, 1.988, 18.314], [4.005, 6.0, 18.314], [4.008, 1.986, 18.314], [2.004, 8.003, 18.314], [2.004, 3.993, 18.314], [6.016, 8.005, 18.314], [6.016, 3.992, 18.314], [8.023, 8.003, 20.168], [8.023, 3.991, 20.169], [4.011, 8.003, 20.169], [4.011, 3.991, 20.168], [2.002, 5.998, 20.175], [2.002, 1.986, 20.173], [6.014, 5.998, 20.173], [6.014, 1.986, 20.175]]}, "structure_relaxed_in_r2scan": {"lattice_angstrom": [[8.024, 0.0, 0.0], [0.0, 8.024, 0.0], [0.007, -0.021, 36.604]], "species": ["Rh", "Rh", "Rh", "Rh", "Nb", "Nb", "Nb", "Nb", "Rh", "Rh", "Rh", "Rh", "Rh", "Rh", "Rh", "Rh", "P", "P", "P", "P", "In", "In", "In", "In", "P", "P", "P", "P", "Al", "Al", "Al", "Al", "P", "P", "P", "P", "In", "In", "In", "In", "P", "P", "P", "P", "Al", "Al", "Al", "Al", "P", "P", "P", "P", "In", "In", "In", "In", "P", "P", "P", "P", "Al", "Al", "Al", "Al", "P", "P", "P", "P", "In", "In", "In", "In", "P", "P", "P", "P", "Al", "Al", "Al", "Al", "P", "P", "P", "P", "Rh", "Rh", "Rh", "Rh", "Rh", "Rh", "Rh", "Rh", "Nb", "Nb", "Nb", "Nb", "Rh", "Rh", "Rh", "Rh", "Rh", "Rh", "Rh", "Rh", "Rh", "Rh", "Rh", "Rh", "Nb", "Nb", "Nb", "Nb", "Rh", "Rh", "Rh", "Rh", "Rh", "Rh", "Rh", "Rh", "Rh", "Rh", "Rh", "Rh"], "cartesian_positions_angstrom": [[1.996, 8.026, -14.593], [6.008, 8.025, -14.593], [1.996, 4.013, -14.593], [6.008, 4.014, -14.593], [8.013, 2.008, -14.554], [8.014, 6.02, -14.554], [4.001, 6.02, -14.554], [4.002, 2.008, -14.554], [4.002, 8.026, -12.697], [8.014, 4.015, -12.697], [8.014, 8.026, -12.697], [4.002, 4.015, -12.697], [6.009, 2.009, -12.664], [1.997, 6.021, -12.664], [1.997, 2.009, -12.664], [6.009, 6.021, -12.664], [1.995, 8.026, -11.544], [6.007, 8.027, -11.544], [6.007, 4.015, -11.544], [1.995, 4.015, -11.544], [6.019, 6.022, -9.845], [2.007, 6.022, -9.845], [2.007, 2.01, -9.845], [6.019, 2.01, -9.845], [0.001, 2.009, -8.306], [4.013, 2.009, -8.306], [4.013, 6.021, -8.306], [0.001, 6.021, -8.306], [0.001, 4.015, -7.0], [4.013, 4.015, -7.0], [8.025, 0.003, -7.0], [4.013, 8.027, -7.0], [6.019, 0.0, -5.7], [6.019, 4.012, -5.7], [2.007, 0.0, -5.7], [2.007, 4.012, -5.7], [6.018, 6.018, -4.14], [6.018, 2.006, -4.14], [2.006, 6.018, -4.14], [2.006, 2.006, -4.14], [0.0, 6.018, -2.588], [0.0, 2.006, -2.588], [4.012, 6.018, -2.588], [4.012, 2.006, -2.588], [0.0, 0.0, -1.294], [8.024, 4.012, -1.294], [4.012, 8.024, -1.294], [4.012, 4.012, -1.294], [6.018, 0.0, 0.0], [6.018, 4.012, 0.0], [2.006, 0.0, 0.0], [2.006, 4.012, 0.0], [6.018, 6.018, 1.552], [6.018, 2.006, 1.552], [2.006, 6.018, 1.552], [2.006, 2.006, 1.552], [0.0, 6.018, 3.104], [0.0, 2.006, 3.104], [4.012, 6.018, 3.104], [4.012, 2.006, 3.104], [0.0, 0.0, 4.398], [8.024, 4.012, 4.398], [4.012, 8.024, 4.398], [4.012, 4.012, 4.398], [6.018, -0.004, 5.696], [6.018, 4.008, 5.696], [2.006, -0.004, 5.696], [2.006, 4.008, 5.696], [6.016, 2.001, 7.252], [2.005, 2.001, 7.252], [6.016, 6.012, 7.252], [2.005, 6.012, 7.252], [4.011, 1.996, 8.808], [4.01, 6.007, 8.808], [8.022, 6.007, 8.808], [8.022, 1.996, 8.808], [-0.001, 8.013, 10.096], [-0.001, 4.001, 10.096], [4.011, 4.001, 10.096], [4.011, 8.013, 10.095], [2.003, 3.994, 11.497], [2.003, 8.006, 11.497], [6.015, 8.006, 11.497], [6.015, 3.994, 11.497], [4.009, 3.995, 12.673], [8.021, 8.006, 12.673], [4.009, 8.006, 12.673], [8.021, 3.994, 12.673], [2.003, 1.988, 12.713], [6.015, 6.0, 12.713], [2.003, 6.0, 12.713], [6.015, 1.988, 12.713], [8.022, 5.999, 14.551], [4.01, 1.987, 14.551], [8.021, 1.988, 14.551], [4.009, 6.0, 14.551], [2.003, 8.006, 14.596], [2.004, 3.993, 14.596], [6.015, 3.994, 14.596], [6.016, 8.005, 14.596], [8.021, 8.005, 16.446], [8.021, 3.993, 16.446], [4.009, 8.005, 16.446], [4.009, 3.993, 16.446], [2.004, 5.999, 16.446], [2.004, 1.988, 16.446], [6.016, 5.999, 16.446], [6.016, 1.987, 16.446], [8.021, 5.999, 18.302], [8.02, 1.988, 18.302], [4.008, 5.999, 18.302], [4.009, 1.987, 18.302], [2.003, 8.004, 18.306], [2.003, 3.993, 18.306], [6.015, 8.005, 18.306], [6.015, 3.993, 18.306], [8.021, 8.004, 20.166], [8.021, 3.993, 20.166], [4.009, 8.004, 20.166], [4.009, 3.993, 20.166], [2.003, 5.998, 20.171], [2.003, 1.987, 20.171], [6.015, 5.998, 20.171], [6.015, 1.987, 20.171]]}}], "notes_on_the_results": {"notes": ["in cell 1 the two interfaces together are rich in the semiconductor's anions, as the search could choose among a face's endings and add atoms; a real contact with fewer to draw on could have another barrier", "a negative interface energy may mean that the two crystals gain by reacting, or may come from where a free chemical potential was put in its range. The barrier is that of the arrangements found, and another search could give a different one", "the search could add or remove atoms at the chemical potentials given, as if from a reservoir, and the interface energy includes what that gained; had the two crystals been their only source, with pure elements left over or the alloy's proportions shifted, the same cells would give 0.24 J/m², or less if those elements reacted in turn", "along (001) this ordered alloy is a stack of pure planes, and the search tried only three of each face's four endings, so which parent compound's layer meets the contact, and a surplus of up to a plane, may come from that limit or from only a slight preference"]}, "run_times": ["structure search with the learned potential PET-MAD, 4 runs (124 to 155 atoms): 628 to 960 s each on 16 vCPUs (AMD EPYC).", "r²SCAN relaxation in our DFT code (124 atoms): 69 s on 16 vCPUs (AMD EPYC).", "r²SCAN single point in our DFT code (124 atoms): 425 s on 16 vCPUs (AMD EPYC)."]}